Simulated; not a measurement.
{"formula": "ZnFeCrO4", "space_group": "Imma", "property": "band gap and magnetic moments under pressure", "method": {"name": "r²SCAN+U (U = 2.5 eV on Fe and 1 eV on Cr), from cells of slightly less and more volume with the shape and atoms relaxed, at 0 K", "program": "dft", "known_error": "In our tests of r²SCAN on nine mostly stiff crystals without moments, the gap's dE/d ln V was on average 1.0 eV from the measured one and its dE/dP 7 meV per GPa, though a soft crystal's error per GPa can be many times that, and those tests say nothing of a magnet's slopes."}, "notes": ["The remaining notes are on the crystal's structure and ground state.", "In our tests on oxides, the gap in r²SCAN with a U missed measured ones by 0.5 eV on average, and was about as often too wide as too narrow.", "r²SCAN+U can choose the wrong magnetic order, or give one to a crystal that really has none."], "values": {"gap_slope_with_pressure_meV_per_GPa": -11.3, "gap_slope_with_log_volume_eV": 2.15, "least_direct_gap_slope_with_log_volume_eV": 2.26, "log_moment_slope_with_log_volume": 0.16, "hydrostatic_bulk_modulus_GPa": 191}, "structure": {"cell": {"a": 5.93, "b": 5.943, "c": 8.372}, "sites": [["Zn", "4e", 0, 0.25, 0.6267], ["Fe", "4c", 0.25, 0.25, 0.25], ["Cr", "4a", 0, 0, 0], ["O", "8h", 0, 0.0192, 0.2377], ["O", "8i", 0.2256, 0.25, 0.0078]], "relaxed_in": "r²SCAN+U (U = 2.5 eV on Fe and 1 eV on Cr)", "starting_structure": "a calculated one from the Materials Project"}, "ground_state": {"method": "r²SCAN+U", "program": "dft", "energy_above_hull_meV_per_atom": 0, "band_gap_eV": 1.58, "magnetic_order": "ferrimagnetic"}, "notes_on_the_results": {"notes": ["With 2% less and more volume (steps of 0.02 in ln V), and the shape and atoms relaxed, in the same magnetic order, the pressure changes by +3.99 and −3.66 GPa, which is a bulk modulus of 191 GPa. Each 1% of volume changes a by 0.33%, b by 0.32% and c by 0.35%.", "The r²SCAN+U gap changes by −44 meV when squeezed and by +42 meV when stretched, so dE/d ln V is 2.15 eV and dE/dP is −11.3 meV per GPa.", "The least direct gap changes by −46 meV when squeezed and by +44 meV when stretched, so its dE/d ln V is 2.26 eV and its dE/dP is −11.8 meV per GPa.", "The integral of the spin density's size, which is 1.13 μB per atom, changes by −0.32% when squeezed and by +0.32% when stretched, so d ln m/d ln V is 0.16. The net moment doesn't change."]}, "run_times": {"this_property": ["r²SCAN+U relaxation in a fixed cell, 6 runs (14 atoms, 300 k-points, spin-polarised): from 18 s (3 steps) to 28 s (4 steps) on 16 vCPUs (AMD EPYC), summing to 2.2 min.", "r²SCAN+U single point with band energies, 3 runs (14 atoms, 300 k-points, bands at 55 k-points, spin-polarised): 14 to 15 s each on 16 vCPUs, summing to 44 s.", "Together these used 48 vCPU-minutes."]}}